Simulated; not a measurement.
{"formula": "Sc2Zn2Al", "space_group": "Immm", "property": "magnetic ground state among collinear orders", "method": {"name": "r²SCAN", "program": "dft", "known_error": "On metals with no moment on V to Ni or in an f shell in our tests, it told rightly whether a magnet has a net moment or is an antiferromagnet in 4 of 7, gave moments to 7 of 18 that have no magnetic order, and made weak magnets' moments several times too large. Its competing phases and elements may have used any of our builds. Put on one zero, their energies agreed within 0.13 meV per atom in nine of ten, but about one magnetic run in fifty ended in another state."}, "notes": ["The moments are spins alone, and a site's is that within a sphere whose radius is about 0.4 of its atom's shortest bond."], "caution": "Some of these results are doubtful; see the notes after them.", "values": {"magnetic_order": "antiferromagnetic", "kind_of_order_is_decided_in_this_method": false, "net_moment_μB_per_formula_unit": 0.0, "site_moments_μB": {"Sc": [0.1, -0.1], "Zn": [0.01, -0.01]}, "list_of_orders": [{"order": "the ground state's order (spins opposed in all of the Sc–Sc pairs at 3.42 Å and half at 3.46 Å)", "energy_meV_per_magnetic_atom": -0.4}, {"order": "parallel spins", "energy_meV_per_magnetic_atom": 0}]}, "structure": {"cell": {"a": 4.099, "b": 5.35, "c": 8.44}, "sites": [["Sc", "4i", 0, 0, 0.2977], ["Zn", "4g", 0, 0.2725, 0], ["Al", "2b", 0, 0.5, 0.5]], "relaxed_in": "r²SCAN", "starting_structure": "a calculated one from the Alexandria database"}, "ground_state": {"method": "r²SCAN", "program": "dft", "energy_above_hull_meV_per_atom": 82}, "notes_on_the_results": {"notes": ["By their coarse meshes of k-points, the list's energies can be several meV off.", "The magnetic order is undecided, since the lowest states are too close to rank with confidence. One of them has a net moment of 0.6 μB per formula unit, and the values are for another. Spins are opposed in all of the Sc–Sc pairs at 3.41 Å and in half at 3.47 Å. Each spin is spread over several atoms or lies between them. The spin density's absolute value adds up to 0.44 μB per formula unit, and the moments within atomic spheres, without their signs, to 0.22. The state that counts as parallel spins has a net moment of 0.58 μB per formula unit. DFT often gives a metal weak moments that the real one lacks, so this one's may not be real.", "This is the lowest state found from 15 collinear starts. The list's distances and energies, per Sc, are from rougher runs with fewer k-points, on the structure relaxed from parallel spins. With the two compared states relaxed and with the full k-points, this state lies 2.0 meV per Sc below parallel spins. The list leaves out the starts that lost their opposed spins, or that were compared only on other k-points."]}}